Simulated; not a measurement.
{"formula": "Ba3Fe2ZrO8", "space_group": "P-3m1", "property": "relaxed structure and formation energy", "method": {"name": "r²SCAN+U (U = 2.5 eV on Fe)", "program": "dft", "known_error": "On oxides and halides with a U in our tests, it missed measured formation enthalpies by 0.03 eV per atom and volumes by 1% on average. Its competing phases and elements may have used any of our builds. Put on one zero, their energies agreed within 0.13 meV per atom in nine of ten, but about one magnetic run in fifty ended in another state."}, "notes": ["A learned potential took the relaxation's first steps, and DFT finished it. No distortion of lower symmetry was looked for, except any that an order of spins or orbitals brings, so the crystal may be unstable against one.", "The hull is built from a list of measured and predicted phases of these elements, in the same method. Most of those were relaxed by a learned potential and then loosely by DFT, which in a few left the potential's cell as it was.", "The energies of the metals with a U, and of O₂, F₂ and Cl₂, each have a shift that is fitted to measured formation enthalpies.", "A label such as Ba1 counts that element's sites, in the structure's order.", "The formation energy is relative to bcc Ba, Fe's fitted energy, ω-Zr (not its usual form) and O₂'s fitted energy.", "Our list of phases has no other structure of this formula, so none was compared.", "In our tests on oxides, the gap in r²SCAN with a U missed measured ones by 0.5 eV on average, and was about as often too wide as too narrow.", "r²SCAN+U can choose the wrong magnetic order, or give one to a crystal that really has none."], "structure": {"cell": {"a": 5.882, "c": 7.485}, "sites": [["Ba", "1a", 0, 0, 0], ["Ba", "2d", "1/3", "2/3", 0.341], ["Fe", "2d", "1/3", "2/3", 0.7795], ["Zr", "1b", 0, 0, 0.5], ["O", "2d", "1/3", "2/3", 0.0184], ["O", "6i", 0.1642, 0.8358, 0.6689]], "relaxed_in": "r²SCAN+U (U = 2.5 eV on Fe)", "before_relaxation": {"source": "a calculated one from the Alexandria database", "space_group": "P-3m1", "cell": {"a": 5.96, "c": 7.578}, "sites": [["Ba", "1a", 0, 0, 0], ["Ba", "2d", "1/3", "2/3", 0.3408], ["Fe", "2d", "1/3", "2/3", 0.7787], ["Zr", "1b", 0, 0, 0.5], ["O", "2d", "1/3", "2/3", 0.0168], ["O", "6i", 0.1644, 0.8356, 0.6686]]}}, "values": {"formation_energy_eV_per_atom": -2.774, "energy_above_hull_meV_per_atom": 62, "band_gap_eV": 3.05, "gap_is_direct": false, "least_direct_gap_eV": 3.15, "density_g_per_cm3": 5.5, "volume_Å3_per_atom": 16.02, "magnetic_order": "antiferromagnetic", "kind_of_order_is_decided_in_this_method": true, "net_moment_μB_per_formula_unit": 0.0, "dimensions_of_bonding": 3, "is_polar": false, "nearest_neighbours_Å": {"Fe–O": 1.79, "Zr–O": 2.1, "Ba–O": 2.41}, "neighbours": {"Ba1": "12 O (6 at 2.99 and 6 at 3.40 Å)", "Ba2": "10 O (1 at 2.41, 6 at 2.94 and 3 at 3.00 Å)", "Fe": "4 O (1 at 1.79 and 3 at 1.91 Å) [FeO₄ tetrahedron, angles 103 to 116°]", "Zr": "6 O at 2.10 Å [ZrO₆ octahedron]", "O1": "1 Fe at 1.79 Å and 4 Ba (1 at 2.41 and 3 at 3.40 Å)", "O2": "1 Fe at 1.91 Å, 1 Zr at 2.10 Å (Fe–O–Zr 169°) and 4 Ba (2 at 2.94, 1 at 2.99 and 1 at 3.00 Å)"}, "shortest_distances_of_other_pairs_Å": {"Ba–Fe": 3.28, "Ba–Zr": 3.6, "Fe–Zr": 3.99}, "lowest_mixture_of_other_formulas": [{"formula": "Ba2Fe2O5", "space_group": "P2_1/c", "share_of_atoms": 0.643, "formation_energy_eV_per_atom": -2.365, "structure_is_from": "the Materials Project"}, {"formula": "BaZrO3", "space_group": "Pm-3m", "share_of_atoms": 0.357, "formation_energy_eV_per_atom": -3.685, "structure_is_from": "the Materials Project"}], "energy_above_that_mixture_meV_per_atom": 62}, "notes_on_the_results": {"notes": ["Through its 12 O, Ba1 shares faces with 6 Ba and 2 Zr, edges with 6 Ba and 6 Fe, and corners with 6 Ba. Through its 10 O, Ba2 shares faces with 6 Ba, 1 Fe and 3 Zr, edges with 3 Fe, and corners with 9 Ba and 1 Fe. Through its 4 O, Fe shares a face with 1 Ba, edges with 6 Ba, and corners with 1 Ba and 3 Zr. Through its 6 O, Zr shares faces with 8 Ba, and corners with 6 Fe.", "Occupations of the d shells' natural orbitals, out of 1 for each spin, with U = 2.5 eV on Fe: Fe, majority 1.00 × 2, 0.99 × 3 and minority 0.25, 0.22 × 2, 0.13 × 2.", "The band gap is indirect, from K to Γ. The least direct gap lies at a point near k = (0.07, 0.15, 0.03). Here k is in the reciprocal axes of the conventional cell."]}, "run_times": {"relaxation_and_ground_state": ["The learned potential PET-OMat, first guess at the structure, which DFT may not use (14 atoms): 9 s on 4 vCPUs (Intel Xeon).", "r²SCAN+U single point, 10 runs: from 8 s (14 atoms, 36 k-points, light settings) to 32 s (28 atoms, 24 k-points, spin-polarised, light settings) on 4 vCPUs (AMD EPYC), summing to 2.8 min.", "r²SCAN+U single point, 4 runs (spin-polarised): from 10 s (28 atoms, 24 k-points, light settings) to 12 s (14 atoms, 240 k-points) on 16 vCPUs (AMD EPYC), summing to 44 s.", "r²SCAN+U relaxation (14 atoms, 48 k-points, spin-polarised, 6 steps): 11 s on 16 vCPUs (AMD EPYC).", "r²SCAN+U single point with band energies, 3 runs (14 atoms, 240 k-points, spin-polarised): from 17 s (bands at 22 k-points) to 19 s (bands at 39 k-points) on 16 vCPUs (AMD EPYC), summing to 54 s.", "Together these used 41 vCPU-minutes."]}}